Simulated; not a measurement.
{"formula": "Ca2NiZn3Ge4", "space_group": "P-4m2", "property": "plasma frequency and Fermi velocity", "method": {"name": "r²SCAN", "program": "The DFT code and BoltzTraP2 26.3.1", "known_error": "In our tests on 28 metals, its plasma frequencies missed the measured ones by 13% in the median and were mostly too high, most of all in the magnets Fe and FeSn, at 1.7 and 2.6 times the measured."}, "notes": ["BoltzTraP2 interpolated the bands from 13200 irreducible k-points. The sums over the Fermi surface are at 300 K, without spin–orbit coupling. The plasma frequency is Drude's, unscreened. All electrons are taken to have one mean free path λ, which isn't calculated. Correlations that make electrons heavier are left out."], "structure": {"cell": {"a": 4.169, "c": 10.538}, "sites": [["Ca", "2g", 0, 0.5, 0.2375], ["Ni", "1a", 0, 0, 0], ["Zn", "1b", 0.5, 0.5, 0], ["Zn", "2g", 0, 0.5, 0.6427], ["Ge", "1c", 0.5, 0.5, 0.5], ["Ge", "1d", 0, 0, 0.5], ["Ge", "2g", 0, 0.5, 0.8742]], "relaxed_in": "r²SCAN", "starting_structure": "a calculated one from the Alexandria database"}, "values": {"plasma_frequency_eV": 4.82, "rms_fermi_velocity_1e5_m_per_s": 6.59, "resistivity_times_mean_free_path_1e-16_ohm_m2": 15.1, "lowest_plasma_frequency_eV": 3.73, "highest_plasma_frequency_eV": 5.29, "resistivity_times_mean_free_path_along_best_axis_1e-16_ohm_m2": 13.0, "resistivity_times_mean_free_path_along_worst_axis_1e-16_ohm_m2": 22.4}, "ground_state": {"method": "r²SCAN", "program": "dft", "energy_above_hull_meV_per_atom": 63, "magnetic_order": "none"}, "notes_on_the_results": {"notes": ["The plasma frequency is 5.29 eV in the ab plane and 3.73 along c, with a root mean square of 4.82. On their own k-mesh, these sums have 0.38 states per eV and atom at the Fermi level.", "The resistivity times λ is 13.0 × 10⁻¹⁶ Ω m² in the ab plane and 22.4 along c, with a harmonic mean of 15.1."]}, "run_times": {"this_property": ["r²SCAN single point with band energies (10 atoms, 256 k-points, bands at 50 k-points): 25 s on 4 vCPUs (AMD EPYC).", "r²SCAN single point with band energies, 19 runs (10 atoms, 256 k-points): from 14 s (bands at 126 k-points) to 75 s (bands at 2,200 k-points) on 16 vCPUs (AMD EPYC), summing to 14 min.", "BoltzTraP2, band interpolation and Boltzmann transport, 5 runs (10 atoms, 5 bands): from 7 s (50 irreducible k-points) to 36 s (1,768 irreducible k-points) on 4 vCPUs (Intel Xeon), summing to 82 s.", "BoltzTraP2, band interpolation and Boltzmann transport, 2 runs (10 atoms, 5 bands): 2.7 min (4,761 irreducible k-points) and 14 min (13,200 irreducible k-points) on 32 vCPUs (AMD EPYC).", "Together these used 13 vCPU-hours."]}}